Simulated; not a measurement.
{"material": "amorphous Zr₅₇Ta₂₇Al₁₆ oxide", "family": "optical oxide films and glasses", "design": {"base": "Zr", "second": "Al", "second_percent": 16, "third": "Ta", "third_percent": 27, "fourth": null, "fourth_percent": 0}, "nominal_atomic_percent": {"Al": 5.24, "O": 67.27, "Ta": 8.84, "Zr": 18.66}, "method": "One cell of this glass, which learned potentials quenched from the melt and DFT then relaxed. One cell's values scatter about the glass's. Springs kept the hot anions from pairing. So fast a quench leaves more disorder than a real glass has, and the composition may really crystallise or unmix. VASP then calculated the cells in r²SCAN+rVV10 at one k-point, without spin. A cell counts as relaxed if no force is over 0.15 eV/Å. A learned potential proposes how the ions follow a strain or a field, and directions in which it slides are pinned. That can leave one cell's modulus a fifth too high. The moduli are Voigt's averages, an upper bound. Neighbours are counted within 1.32 times the cation's usual distance to its three nearest anions, and their means are over the cations. The mean bond length averages each kind of bond's median. The formation energy is from the elements' crystals and molecules, whose runs had their own cutoff and k-meshes, with no correction. The electrons' responses are plain r²SCAN's. The spectrum is of independent electrons on a finer mesh, with the empty bands raised by HSE06's shift. Tauc's line is fitted where α is 30,000 to 200,000 per cm, and no gap is given where it ends well below the cells' lowest transitions. The index is at 633 nm, from ε∞ in a finite field, with that spectrum's dispersion.", "check_against_measurements": {"summary": "Against measurements on dense films and bulk glasses of oxides and oxynitrides, this method's mean error, and its root-mean-square error in a change, were: density 1% low and 5% (45 cases); Young's modulus 18% low and 21% (29 cases); index 1% high and 3% (34 cases); dielectric constant κ 3% low and 37% (76 cases); Tauc gap 13% low and 23% (31 cases, and 1 with no value). Over amorphous materials of all sorts, they were 1% high and 2% for 50 bond lengths, and 1% high and 13% for 53 coordination numbers. No formation energy or thermal conductivity was compared.", "properties": {"density": {"bar": "met", "least_change_taken_as_resolved": "12%"}, "Young's modulus": {"bar": "missed, with an error in a change of 21% (23% among films), against a bar of 11% and 64% for predicting no change", "least_change_taken_as_resolved": "26%"}, "refractive index": {"bar": "missed, with an error in a change of 4.1% among films, against a bar of 3.5% and 19% for predicting no change", "least_change_taken_as_resolved": "7%"}, "dielectric constant κ": {"bar": "missed, with an error in a change of 37% (45% among films), against a bar of 15% and 90% for predicting no change", "least_change_taken_as_resolved": "57%"}, "Tauc gap": {"bar": "missed, with an error in a change of 23%, against a bar of 9% and 39% for predicting no change", "least_change_taken_as_resolved": "26%"}, "mean bond length": {"bar": "missed, with an error in a change of 2.7% among films, against a bar of 2% and 22% for predicting no change", "least_change_taken_as_resolved": "4%"}, "mean coordination number": {"bar": "missed, with an error in a change of 13% (15% among films), against a bar of 10% and 69% for predicting no change", "least_change_taken_as_resolved": "17%"}}}, "known_limit": "In the comparison with measurements, five of nine films with much La or Zr had a calculated κ of 1.6 to 1.8 times the measured one, though two of LaLuO₃ had a third too little. So a rise in κ that comes from adding either may not be real.", "atoms_in_the_cell": {"Al": 5, "O": 68, "Ta": 9, "Zr": 19}, "density_g_per_cm3": 6.174, "youngs_modulus_gpa": 117.181, "mean_coordination": 6.182, "mean_bond_length_angstrom": 2.062, "formation_energy_ev_per_atom": -3.424, "static_dielectric_constant": 19.877, "refractive_index": 2.137, "tauc_gap_ev": 4.983, "bulk_modulus_gpa": 124.678, "shear_modulus_gpa": 43.615, "electronic_dielectric_constant": 4.406, "hse06_gap_between_levels_at_gamma_ev": 4.889, "failures": [], "structure_from_the_learned_potential": {"cubic_cell_side_angstrom": 10.746, "positions_angstrom": {"Al": [[8.19, 0.816, 5.871], [5.409, 10.51, 5.428], [9.527, 4.487, 9.636], [4.546, 7.197, 8.798], [10.72, 1.64, 0.899]], "O": [[10.192, 3.299, 8.38], [2.934, 0.544, 8.997], [6.943, 0.374, 1.247], [5.214, 4.106, 5.947], [9.702, 6.372, 9.762], [1.284, 7.846, 8.334], [4.732, 0.499, 6.974], [3.729, 8.767, 8.249], [7.216, 7.301, 4.511], [4.192, 6.629, 7.023], [4.436, 3.111, 3.422], [6.281, 2.661, 9.666], [0.77, 2.099, 4.027], [9.149, 5.824, 2.122], [10.043, 8.356, 2.507], [8.452, 8.951, 10.468], [4.627, 8.9, 5.229], [9.754, 7.509, 5.171], [5.988, 8.032, 9.487], [1.744, 2.167, 7.044], [2.054, 8.401, 2.816], [0.849, 6.928, 0.705], [2.436, 3.752, 2.313], [4.78, 10.479, 10.508], [5.063, 4.644, 0.902], [1.284, 5.184, 7.553], [5.838, 10.135, 3.546], [1.536, 1.006, 1.868], [7.08, 0.245, 9.39], [0.23, 10.295, 9.102], [6.825, 7.127, 7.029], [5.468, 1.479, 4.937], [3.219, 6.991, 10.091], [7.915, 1.275, 4.093], [9.598, 0.983, 2.139], [10.619, 3.213, 1.869], [3.977, 0.931, 2.259], [7.502, 6.235, 0.221], [1.209, 1.838, 10.372], [9.743, 1.87, 5.592], [8.181, 4.834, 8.408], [2.225, 9.392, 0.041], [7.191, 8.243, 1.878], [7.723, 4.988, 5.68], [0.467, 5.81, 3.669], [9.343, 1.135, 10.354], [0.425, 9.956, 4.542], [8.616, 3.829, 3.398], [4.25, 2.859, 8.12], [4.589, 8.307, 1.509], [8.534, 3.58, 0.077], [4.461, 6.435, 4.02], [7.574, 2.024, 7.003], [2.904, 6.006, 1.88], [2.826, 4.522, 9.542], [6.841, 2.721, 1.661], [8.741, 8.279, 8.084], [1.694, 7.186, 5.39], [1.897, 9.968, 6.772], [7.063, 10.097, 5.898], [10.214, 4.577, 5.615], [6.256, 5.173, 3.083], [3.987, 2.307, 10.605], [5.46, 5.55, 9.044], [2.849, 1.176, 4.872], [2.542, 4.099, 5.203], [9.307, 10.414, 6.804], [0.472, 4.501, 10.387]], "Ta": [[7.585, 1.765, 0.057], [2.784, 7.843, 1.134], [1.935, 9.656, 8.7], [4.647, 3.988, 9.776], [4.341, 4.89, 2.69], [9.586, 2.213, 3.517], [0.47, 8.25, 3.916], [1.248, 5.287, 5.666], [2.596, 1.999, 3.144]], "Zr": [[5.769, 8.178, 3.291], [2.978, 0.67, 0.385], [5.778, 5.916, 5.679], [7.463, 4.691, 1.534], [3.181, 8.243, 6.345], [1.442, 3.045, 8.83], [9.031, 10.219, 8.861], [5.055, 0.992, 8.861], [8.705, 3.597, 6.876], [0.859, 4.974, 1.78], [8.973, 5.73, 4.263], [4.076, 2.526, 6.088], [0.896, 0.866, 5.768], [9.22, 7.452, 0.856], [6.011, 1.372, 2.997], [6.398, 9.319, 0.283], [8.178, 8.441, 6.17], [1.354, 6.234, 9.452], [7.595, 6.737, 8.948]]}}, "structure_relaxed_by_dft": {"cubic_cell_side_angstrom": 10.723, "positions_angstrom": {"Al": [[8.207, 0.9, 5.881], [5.467, 10.45, 5.442], [9.501, 4.506, 9.615], [4.531, 7.172, 8.782], [10.69, 1.635, 0.879]], "O": [[10.156, 3.322, 8.363], [2.918, 0.541, 8.981], [6.909, 0.348, 1.256], [5.116, 4.091, 5.923], [9.734, 6.392, 9.719], [1.377, 7.793, 8.223], [4.733, 0.427, 6.968], [3.73, 8.771, 8.266], [7.206, 7.255, 4.484], [4.15, 6.628, 7.025], [4.421, 3.059, 3.4], [6.272, 2.641, 9.692], [0.709, 2.027, 4.02], [9.134, 5.827, 2.096], [10.061, 8.37, 2.471], [8.378, 8.858, 10.358], [4.709, 8.814, 5.276], [9.737, 7.51, 5.128], [5.965, 8.019, 9.45], [1.713, 2.148, 7.038], [2.111, 8.37, 2.841], [0.877, 6.94, 0.698], [2.408, 3.732, 2.342], [4.765, 10.467, 10.498], [5.066, 4.622, 0.891], [1.29, 5.142, 7.536], [5.864, 10.075, 3.577], [1.493, 0.992, 1.86], [7.076, 0.238, 9.392], [0.199, 10.028, 9.29], [6.812, 7.11, 7.003], [5.454, 1.443, 4.941], [3.222, 6.967, 10.071], [7.902, 1.254, 4.082], [9.472, 1.016, 2.041], [10.591, 3.203, 1.869], [3.942, 0.877, 2.285], [7.51, 6.22, 0.186], [1.185, 1.813, 10.322], [9.661, 2.034, 5.556], [8.165, 4.892, 8.397], [2.272, 9.375, 0.074], [7.201, 8.208, 1.874], [7.66, 4.969, 5.647], [0.475, 5.836, 3.646], [9.344, 1.142, 10.264], [0.455, 9.926, 4.538], [8.575, 3.847, 3.379], [4.276, 2.82, 8.105], [4.608, 8.276, 1.49], [8.529, 3.577, 0.079], [4.426, 6.389, 4.016], [7.525, 2.056, 7.03], [2.899, 5.964, 1.858], [2.827, 4.507, 9.507], [6.834, 2.704, 1.682], [8.769, 8.324, 7.965], [1.705, 7.188, 5.385], [1.857, 9.974, 6.808], [7.156, 10.128, 5.957], [10.164, 4.659, 5.613], [6.237, 5.183, 3.058], [3.952, 2.325, 10.61], [5.449, 5.541, 9.012], [2.802, 1.141, 4.881], [2.485, 4.043, 5.152], [9.518, 10.652, 6.825], [0.474, 4.498, 10.372]], "Ta": [[7.592, 1.745, 0.086], [2.781, 7.82, 1.126], [1.937, 9.629, 8.712], [4.655, 3.974, 9.735], [4.313, 4.847, 2.677], [9.533, 2.228, 3.467], [0.498, 8.222, 3.895], [1.246, 5.288, 5.647], [2.555, 1.962, 3.167]], "Zr": [[5.749, 8.12, 3.272], [2.967, 0.688, 0.397], [5.719, 5.882, 5.68], [7.429, 4.692, 1.505], [3.168, 8.272, 6.361], [1.43, 3.058, 8.805], [9.04, 10.238, 8.817], [5.065, 0.96, 8.847], [8.662, 3.633, 6.871], [0.857, 4.97, 1.774], [8.918, 5.731, 4.23], [4.038, 2.458, 6.08], [0.76, 0.852, 5.815], [9.222, 7.467, 0.85], [5.977, 1.343, 2.988], [6.365, 9.282, 0.286], [8.129, 8.376, 6.094], [1.356, 6.23, 9.404], [7.621, 6.81, 8.929]]}}, "run_times": ["melt and quench on the learned potential PET-MAD-S 1.6 (with VASP's single points, to correct its pressure), 6 runs (98 to 101 atoms): 7,807 to 10,423 s each on 4 vCPUs (AMD EPYC).", "r²SCAN+rVV10 relaxation in VASP, 6 runs (98 to 101 atoms): 371 to 1,185 s each on 16 vCPUs (AMD EPYC, Intel Xeon).", "r²SCAN response to a field in VASP, 4 runs (98 to 101 atoms): 859 to 3,890 s each on 16 vCPUs (AMD EPYC, Intel Xeon).", "r²SCAN+rVV10 force constants in VASP, 4 runs (98 to 101 atoms): 457 to 777 s each on 16 vCPUs (AMD EPYC, Intel Xeon).", "r²SCAN+rVV10 elastic constants in VASP, 6 runs (98 to 101 atoms): 663 to 2,618 s each on 16 vCPUs (AMD EPYC, Intel Xeon).", "HSE06 levels in VASP, 4 runs (98 to 101 atoms): 157 to 268 s each on 16 vCPUs (AMD EPYC, Intel Xeon).", "r²SCAN optical spectrum in VASP, 4 runs (98 to 101 atoms): 531 to 843 s each on 16 vCPUs (AMD EPYC, Intel Xeon)."]}